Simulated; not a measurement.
{"formula": "CsYSiS4", "space_group": "P2_1", "property": "refractive index and optical absorption", "method": {"name": "r²SCAN+rVV10 by independent particles, moved to HSE06's gap, without excitons, local fields, phonons or spin–orbit coupling", "program": "dft", "known_error": "In our tests on 54 crystals with direct gaps over 1.2 eV, it missed the refractive index measured below the gap by 3% on average, while Abbe numbers were about a quarter too high, and absorption near the edge was often only half the measured."}, "notes": ["The onsets share the error of HSE06's gap. In our tests on 150 semiconductors to which it gave 1 to 4 eV, HSE06 missed the measured gap by 0.3 eV on average, and was up to about 1 eV too narrow in ionic ones.", "Coordinates of k are in the reciprocal axes of the conventional cell.", "The remaining notes are on the crystal's structure and ground state.", "The gap in r²SCAN+rVV10 is typically 20 to 30% too narrow, by our tests."], "structure": {"cell": {"a": 6.327, "b": 6.669, "c": 9.316, "beta": 109.39}, "sites": [["Cs", "2a", 0.23, 0, 0.4369], ["Y", "2a", 0.2696, 0.9752, 0.9552], ["Si", "2a", 0.2909, 0.5126, 0.1657], ["S", "2a", 0.0789, 0.5658, 0.9394], ["S", "2a", 0.098, 0.507, 0.3106], ["S", "2a", 0.4663, 0.246, 0.7932], ["S", "2a", 0.4895, 0.2483, 0.1895]], "relaxed_in": "r²SCAN+rVV10", "starting_structure": "a calculated one from the Open Quantum Materials Database"}, "values": {"refractive_index_at_long_wavelengths": 2.13, "electronic_permittivity": 4.54, "refractive_index_at_589_nm": 2.2, "refractive_index_at_589_nm_by_polarisation": {"nearly perpendicular to the ab plane": 2.17, "along b": 2.2, "at 8° from a": 2.24}, "birefringence_at_long_wavelengths": 0.063, "birefringence_at_589_nm": 0.077, "abbe_number": 22, "onset_of_direct_absorption_at_1_per_μm_eV": 4.17, "onset_above_band_gap_eV": 0.26, "onset_of_direct_absorption_at_10_per_μm_eV": 4.54, "direct_absorption_at_589_nm_per_μm": 0, "efficiency_of_an_ideal_solar_cell_0.5_μm_thick_by_direct_absorption_percent": 0.0}, "ground_state": {"method": "r²SCAN+rVV10", "program": "dft", "energy_above_hull_meV_per_atom": 0, "magnetic_order": "none"}, "notes_on_the_results": {"notes": ["Every transition is moved up by 0.68 eV, which makes the least direct gap 3.94 eV, as in HSE06. The band gap in HSE06 is 3.91 eV, and without phonons nothing is absorbed between the two.", "The transition across r²SCAN+rVV10's least direct gap, at the zone-boundary point k = (0.5, 0, −0.5), is weak: its Kane energy 2|p|²/m is 0.01 eV, as a mean over polarisations. The first transition at that point whose mean Kane energy is 1 eV or more lies 1.26 eV higher.", "Some polarisation reaches 1 per μm at 4.01 eV, and at 4.24 eV all of them do, a spread of 0.23 eV. The first polarisation lies along b and the last along b, 0° apart. In between, the strongest absorption falls back to 0.82 per μm, at 4.10 eV.", "Up to 11 eV, the mean ε₂, smoothed by 0.1 eV, has a peak of 7.7 at 7.8 eV."]}, "run_times": {"this_property": ["HSE06 single point with band energies (14 atoms, 18 k-points, bands at 7 k-points): 16 s on 16 vCPUs (Intel Xeon).", "r²SCAN+rVV10 single point with independent-particle optics (14 atoms, 54 k-points, 125 bands, k·p interpolation between the k-points): 70 s on 4 vCPUs (AMD EPYC).", "r²SCAN+rVV10 single point with independent-particle optics (14 atoms, 54 k-points, 1 k-point for the optics, 40 empty bands): 51 s on 4 vCPUs (AMD EPYC).", "Together these used 12 vCPU-minutes."]}}